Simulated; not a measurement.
{"series": "Guests put into the same voids of amorphous W₂C, in which only the guest changes", "guest": "Zn", "host": "amorphous W₂C", "what": "One extra Zn atom, put in turn into each cell's roomiest void and the roomiest that lies 4.5 Å or more from that, and the lowest way that was found out of the place in which it comes to rest. That can be the site of a host atom, which it has pushed away. These are single hops, often uphill or with neighbours moving too, and not a path across the film.", "method": "Plane-wave PAW DFT in our DFT code, in neutral cells at the host's own lattice, with a Gaussian smearing of 0.1 eV and no vibrational terms. r²SCAN relaxed the atoms to about 0.025 eV/Å, and ran climbing-image elastic bands to 0.06, at the one k-point (¼, ¼, ¼) and without the program's default test that a top has only one unstable direction. Its energies are single points with a search for lower electronic states, on a shifted 2×2×2 mesh, with a smooth cutoff centred on 510 eV, and are extrapolated to no smearing. PBEsol and RPBE have the same structures, scaled to the host's volume in that functional, with no relaxation or search of their own, so a very low barrier can come out negative. They start from r²SCAN's state, or for a foreign guest from V to Ni afresh, with a moment on it.", "search": "The learned potential PET-MAD-S 1.6 let the guest fall, up to six times, to any lower state that it found within 2 Å or behind a barrier under 0.3 eV. It then pulled it in up to 16 directions until it rested in a well 2 Å or more away, and relaxed up to six of those paths. r²SCAN ran up to four of the lowest. From r²SCAN's start, another learned potential then made bands to up to 32 points around the guest, and r²SCAN ran up to three of the lowest. Where r²SCAN met a lower start, both searches proposed again from there, for up to six rounds in all. r²SCAN's lowest band from the last start that moves the guest 1.8 Å or more is given, with any that ends in a well preferred. In 4 of the voids a like guest's result pointed to a much lower path or site, so its path, or its whole structure with this guest in its place, was tried too, with more rounds from any lower start. ", "definitions": "The solution energy is the cell's with the guest, less the host's and that of an atom of the guest's element. Where the host relaxed to a lower state once the guest was taken out, that state is the reference (host_settled_by_eV). The barrier is the path's top over its start, and the top over the element is the sum of those two. Any settling of the glass along the path counts in its top and end. An element's reference is its crystal, relaxed in each functional: hexagonal close-packed Zn. A rate is (kT/h) exp(−barrier/kT), with that prefactor assumed, for a guest that is already at the start. It ignores the hop back, and so is no rate of diffusion. Neighbours lie within 0.45 Å of the sum of the two covalent radii. Charges and volumes are Bader's, and are null where the program warned of unstable basins at or beside the guest, and for Be, whose charges proved erratic. Moments are Hirshfeld's, and in a host that is otherwise no magnet a small one on the cell alone may be an artefact. atoms_near lists those within 3.6 Å of the guest, by their x, y and z from it in Å. band is at the one k-point, and gives each image's distance of the guest from its start in Å, and its energy in eV. Of the other bands, an unfinished one was usually stopped as too high, so its top is no saddle, and one to no well ends under 0.05 eV below its top. band's_warnings are the program's own codes. estimated_change_at_a_relaxed_volume_eV comes from the pressures and the bulk modulus, and isn't included in any value.", "lab_check": "This missed its check. It rests on three loose measurements of Cu's activation energy, with a mark of 25% on average. The last probably includes the energy of solution, and our mean top over the element is 58% under it. We found no value that we could use for amorphous Ta–N, Ta–Si–N, Ti–Si–N, W–N or a carbide. In 32 scored cases in metallic glasses the same barrier was on average 53% off, and too low in all. So these single hops' barriers and rates shouldn't be taken for those of long-range diffusion. No solution energy was checked.", "known_errors": "Sites differ, so in nitrides and carbides a case's mean solution energy has a standard error of about 0.24 eV (34% of its typical size), and its mean barrier one of 0.23 eV (18%). In other hosts those are 0.16 eV (26%) and 0.18 eV (16%). A missed path leaves a barrier too high, and a missed site leaves a solution energy too high and usually its barrier too low. A settling of the glass that no run exposed counts as binding, and leaves a solution energy too low. The later rounds of the search lowered the first round's top by over 0.1 eV in 161 of 791 voids. In 5% of hops the motion across the top is chiefly the host's, so the barrier of the guest's own step may differ. In 15 cases, a search twice as hard from another seed moved 90 solution energies by a mean of 0.24 eV (31% of their mean size): 22 down and 14 up by over 0.1 eV, and at worst by 2.0. It moved 88 barriers by a mean of 0.29 eV (22% of their mean size): 22 down and 24 up by over 0.1 eV, and at worst by 2.5. It moved those 15 cases' mean barriers by a mean of 0.16 eV (12% of their mean size). Going from the one k-point to the mesh moved 1309 barriers of voids and vacancies by a mean of 0.05 eV (5% of their mean size), and a 3×3×3 mesh then moved 16 voids' barriers by a mean of 0.02 eV (1% of their mean size). VASP's r²SCAN, on the same structures, differed from 23 barriers by a mean of 0.005 eV (0.5% of their mean size). The test of a top's order left 13 voids' barriers unchanged, 12 of them in metallic glasses. Three more, in trial cells of nitrides, gave no comparison, as the repeat found a lower start. No larger cell was tried.", "the_host": {"cells": "3 periodic cells with no surface, chosen from four or five for a low energy and no strong Bragg peak, though so small a cell can be partly ordered or demixed. Learned potentials quenched them from the melt (NEP89, under 1 GPa, at about 200 and 800 K/ps). The learned PET-MAD-S 1.6 annealed each briefly and kept whichever of 510 or more local disturbances, swaps of unlike atoms among them, lowered it, and r²SCAN relaxed it to about zero stress. Such a glass can still settle further, and a deposited film can be more porous, less pure or crystalline.", "atoms_in_a_cell": {"C": 36, "W": 72}, "in_r²SCAN_without_spin": {"density_g_cm3": 16.52, "one_cell's_rough_bulk_modulus_GPa": 310, "states_at_the_Fermi_level_per_eV_and_atom": 0.44, "mean_Bader_charges_e": {"C": -1.6, "W": 0.8}}}, "over_the_voids": {"solution_energy_eV": {"count": 6, "mean": {"PBEsol": 1.0, "RPBE": 1.28}, "r²SCAN's_range": [0.15, 1.53], "r²SCAN's_standard_error": 0.21, "methods'_agreement_beyond_0.05_eV": {"on_each_member's_sign": {"agree": 6, "disagree": 0}, "on_each_pair's_order": {"agree": 12, "disagree": 0, "too_close_to_tell": 3}}}, "barrier_eV": {"count": 6, "mean": {"r²SCAN": 1.76, "PBEsol": 1.81, "RPBE": 1.63}, "r²SCAN's_range": [2.87], "r²SCAN's_standard_error": 0.31, "methods'_agreement_beyond_0.05_eV": {"on_each_member's_sign": {"agree": 6, "disagree": 0}, "on_each_pair's_order": {"agree": 15, "disagree": 0}}}, "top_over_the_element_eV": {"count": 6, "mean": {"r²SCAN": 2.92, "PBEsol": 2.81, "RPBE": 2.91}, "r²SCAN's_range": [3.63], "r²SCAN's_standard_error": 0.27, "methods'_agreement_beyond_0.05_eV": {"on_each_member's_sign": {"agree": 6, "disagree": 0}, "on_each_pair's_order": {"agree": 14, "disagree": 1}}}}, "voids": [{"cell": 1, "doubts": ["Some of these results are doubtful; see the notes after them."], "solution_energy_eV": {"r²SCAN": 1.53, "PBEsol": 1.3, "RPBE": 1.59}, "barrier_eV": {"r²SCAN": 1.88, "PBEsol": 1.99, "RPBE": 1.81}, "top_over_the_element_eV": {"r²SCAN": 3.4, "PBEsol": 3.29, "RPBE": 3.41}, "end_over_start_eV": {"r²SCAN": 1.41, "PBEsol": 1.67, "RPBE": 1.43}, "log10_of_the_hop's_rate_per_s": {"100 °C": {"r²SCAN": -12.4, "PBEsol": -13.9, "RPBE": -11.6, "spread": 2.3}, "400 °C": {"r²SCAN": -0.9, "PBEsol": -1.7, "RPBE": -0.4, "spread": 1.3}}, "host_settled_by_eV": {"r²SCAN": 0.63}, "in_r²SCAN": {"start's_distance_from_the_void_Å": 0.3, "at_the_start": {"neighbours": {"C": {"count": 1, "shortest_Å": 2.2, "mean_Å": 2.2}, "W": {"count": 10, "shortest_Å": 2.46, "mean_Å": 2.76}}, "charge_e": 0.09, "volume_Å³": 10.8, "moment_μB": 0.0}, "host_atoms_displaced_over_1_Å_at_the_start": {"C": 1}, "rise_in_the_cell's_pressure_on_insertion_GPa": 1.97, "estimated_change_at_a_relaxed_volume_eV": {"solution_energy": -0.04, "barrier": -0.01}, "at_the_top": {"neighbours": {"C": {"count": 2, "shortest_Å": 2.02, "mean_Å": 2.04}, "W": {"count": 9, "shortest_Å": 2.69, "mean_Å": 2.94}}, "charge_e": 0.53, "volume_Å³": 11.2, "moment_μB": 0.0, "atoms_near": "C -1.03 1.56 -0.75; C 0.32 -1.94 -0.61; C 0.14 -0.82 2.37; W -0.65 1.22 2.30; W 2.32 -1.21 -0.65; W 0.75 1.70 -2.04; W 2.01 0.01 1.96; C -2.39 -1.22 1.03; W -0.05 -1.21 -2.70; W -1.65 -2.52 -0.45; C 3.00 0.52 0.20; W 0.83 -2.69 1.35; W -3.08 -0.16 -0.55; W -0.01 3.21 0.22"}, "moving_most_across_the_top": "W, 3.1 Å from the guest", "at_the_end": {"neighbours": {"C": {"count": 2, "shortest_Å": 2.0, "mean_Å": 2.0}, "W": {"count": 7, "shortest_Å": 2.68, "mean_Å": 2.9}}, "charge_e": 0.68, "volume_Å³": 10.8, "moment_μB": 0.0}, "jump_Å": 2.29, "neighbours_left_behind": 7, "other_atoms_that_moved_over_1_Å": ["W 2.9"], "band": [[0.0, 0.0], [0.1, 0.15], [0.3, 0.22], [0.6, 0.73], [1.0, 1.0], [1.6, 1.28], [2.0, 1.57], [2.1, 2.03], [2.3, 1.63], [2.3, 1.68], [2.3, 1.54]], "other_bands'_tops_eV": ["2.16", "2.35 (unfinished)", "2.48 (unfinished)", "2.61 (unfinished)", "2.63 (unfinished)", "3.25 (unfinished)", "2.81 (unfinished)"], "moved_with_spin": false, "rise_in_the_cell's_pressure_from_start_to_top_GPa": 0.27}, "notes_on_the_results": {"doubts": ["The host settled by 0.6 eV around this guest, so its cell is no longer quite the one that other guests met."]}}, {"cell": 1, "doubts": ["Some of these results are doubtful; see the notes after them."], "solution_energy_eV": {"r²SCAN": 1.44, "RPBE": 1.54}, "barrier_eV": {"r²SCAN": 2.19, "PBEsol": 2.28, "RPBE": 2.05}, "top_over_the_element_eV": {"r²SCAN": 3.63, "PBEsol": 3.44, "RPBE": 3.58}, "end_over_start_eV": {"r²SCAN": 1.64, "PBEsol": 1.71, "RPBE": 1.48}, "log10_of_the_hop's_rate_per_s": {"100 °C": {"r²SCAN": -16.7, "PBEsol": -17.9, "RPBE": -14.7, "spread": 3.2}, "400 °C": {"r²SCAN": -3.3, "PBEsol": -3.9, "RPBE": -2.2, "spread": 1.7}}, "host_settled_by_eV": {"r²SCAN": 0.73}, "in_r²SCAN": {"start's_distance_from_the_void_Å": 0.4, "at_the_start": {"neighbours": {"C": {"count": 1, "shortest_Å": 1.93, "mean_Å": 1.93}, "W": {"count": 8, "shortest_Å": 2.39, "mean_Å": 2.64}}, "charge_e": 0.11, "volume_Å³": 10.8, "moment_μB": 0.0}, "host_atoms_displaced_over_1_Å_at_the_start": {}, "rise_in_the_cell's_pressure_on_insertion_GPa": 1.62, "estimated_change_at_a_relaxed_volume_eV": {"solution_energy": -0.04, "barrier": -0.05}, "at_the_top": {"neighbours": {"C": {"count": 2, "shortest_Å": 1.98, "mean_Å": 1.98}, "W": {"count": 7, "shortest_Å": 2.57, "mean_Å": 2.77}}, "charge_e": 0.52, "volume_Å³": 10.6, "moment_μB": 0.0}, "moving_most_across_the_top": "W, 2.8 Å from the guest", "at_the_end": {"neighbours": {"C": {"count": 3, "shortest_Å": 1.97, "mean_Å": 2.11}, "W": {"count": 7, "shortest_Å": 2.57, "mean_Å": 2.82}}, "charge_e": 0.63, "volume_Å³": 10.4, "moment_μB": 0.0}, "jump_Å": 1.87, "neighbours_left_behind": 3, "other_atoms_that_moved_over_1_Å": ["W 2.4"], "band": [[0.0, 0.0], [0.0, 0.13], [0.1, 0.23], [0.5, 0.55], [0.7, 0.68], [0.8, 0.75], [1.0, 1.0], [1.4, 1.59], [1.7, 2.32], [1.8, 2.03], [1.9, 1.78]], "other_bands'_tops_eV": ["2.32", "2.93", "3.04", "3.09 (unfinished)", "3.22 (unfinished)", "3.50 (unfinished)", "3.72 (unfinished)", "3.97 (unfinished)"], "moved_with_spin": false, "rise_in_the_cell's_pressure_from_start_to_top_GPa": 0.78}, "notes_on_the_results": {"doubts": ["The host settled by 0.7 eV around this guest, so its cell is no longer quite the one that other guests met."]}}, {"cell": 2, "solution_energy_eV": {"r²SCAN": 1.07, "PBEsol": 0.94, "RPBE": 1.33}, "barrier_eV": {"r²SCAN": 1.2, "PBEsol": 1.3, "RPBE": 1.02}, "top_over_the_element_eV": {"r²SCAN": 2.28, "PBEsol": 2.25, "RPBE": 2.35}, "end_over_start_eV": {"r²SCAN": 0.62, "PBEsol": 0.69, "RPBE": 0.37}, "log10_of_the_hop's_rate_per_s": {"100 °C": {"r²SCAN": -3.4, "PBEsol": -4.7, "RPBE": -0.9, "spread": 3.8}, "400 °C": {"r²SCAN": 4.1, "PBEsol": 3.4, "RPBE": 5.5, "spread": 2.1}}, "in_r²SCAN": {"start's_distance_from_the_void_Å": 0.4, "at_the_start": {"neighbours": {"C": {"count": 2, "shortest_Å": 2.12, "mean_Å": 2.14}, "W": {"count": 10, "shortest_Å": 2.46, "mean_Å": 2.79}}, "charge_e": 0.13, "volume_Å³": 10.5, "moment_μB": 0.0, "atoms_near": "C -1.47 -1.07 1.09; C 1.77 -0.86 0.89; W 1.41 -1.72 -1.06; W -1.36 0.94 1.87; W -1.46 1.96 -0.81; W 1.08 1.44 -1.92; W 1.01 2.38 0.68; C -0.87 0.61 -2.49; W 0.35 -2.14 1.64; W -1.68 -1.44 -1.76; W 3.05 0.41 -0.06; W 1.79 0.22 2.65; W -3.22 -0.19 0.16; C 0.04 -2.61 -2.38"}, "host_atoms_displaced_over_1_Å_at_the_start": {"C": 3}, "rise_in_the_cell's_pressure_on_insertion_GPa": 1.5, "estimated_change_at_a_relaxed_volume_eV": {"solution_energy": -0.03, "barrier": -0.06}, "at_the_top": {"neighbours": {"C": {"count": 2, "shortest_Å": 2.01, "mean_Å": 2.03}, "W": {"count": 8, "shortest_Å": 2.61, "mean_Å": 2.84}}, "charge_e": 0.55, "volume_Å³": 10.7, "moment_μB": 0.0, "atoms_near": "C -0.56 -0.47 1.87; C 0.24 1.43 -1.45; W 2.43 -0.94 -0.12; W -2.37 0.47 1.09; W 1.09 -0.11 -2.47; C 1.06 -1.97 -1.53; W -0.18 2.78 0.07; W -1.25 -2.01 -1.61; C -2.70 -0.08 -0.94; W -0.11 1.45 2.54; W 1.30 -1.31 2.41; W -1.22 -2.46 1.54; C 2.71 -0.01 1.73; W -2.21 1.85 -1.60; W 2.29 2.20 -1.09; C -0.59 -1.04 -3.38"}, "moving_most_across_the_top": "W, 2.9 Å from the guest", "at_the_end": {"neighbours": {"C": {"count": 3, "shortest_Å": 2.15, "mean_Å": 2.21}, "W": {"count": 7, "shortest_Å": 2.65, "mean_Å": 2.83}}, "charge_e": 0.62, "volume_Å³": 10.5, "moment_μB": 0.0}, "jump_Å": 2.31, "neighbours_left_behind": 7, "other_atoms_that_moved_over_1_Å": ["W 2.2", "C 1.5", "C 1.1"], "band": [[0.0, 0.0], [0.1, 0.16], [0.5, 0.36], [0.8, 0.48], [1.1, 0.55], [1.3, 0.95], [1.3, 1.09], [1.5, 1.28], [1.9, 1.02], [2.2, 0.78], [2.3, 0.5]], "other_bands'_tops_eV": ["2.59", "2.91", "2.25 (to no well)", "2.99 (to no well)", "3.02 (unfinished)", "3.19 (unfinished)"], "moved_with_spin": false, "rise_in_the_cell's_pressure_from_start_to_top_GPa": 1.15}}, {"cell": 2, "barrier_eV": {"PBEsol": 0.67, "RPBE": 0.57}, "end_over_start_eV": {"PBEsol": 0.15, "RPBE": -0.18}, "log10_of_the_hop's_rate_per_s": {"100 °C": {"r²SCAN": 3.4, "PBEsol": 3.8, "RPBE": 5.1, "spread": 1.7}, "400 °C": {"r²SCAN": 7.9, "PBEsol": 8.1, "RPBE": 8.8, "spread": 0.9}}, "in_r²SCAN": {"start's_distance_from_the_void_Å": 0.8, "at_the_start": {"neighbours": {"C": {"count": 1, "shortest_Å": 2.12, "mean_Å": 2.12}, "W": {"count": 9, "shortest_Å": 2.47, "mean_Å": 2.72}}, "charge_e": 0.01, "volume_Å³": 11.4, "moment_μB": 0.0}, "host_atoms_displaced_over_1_Å_at_the_start": {"C": 2}, "rise_in_the_cell's_pressure_on_insertion_GPa": 2.75, "estimated_change_at_a_relaxed_volume_eV": {"solution_energy": -0.1, "barrier": -0.03}, "at_the_top": {"neighbours": {"C": {"count": 1, "shortest_Å": 2.39, "mean_Å": 2.39}, "W": {"count": 8, "shortest_Å": 2.52, "mean_Å": 2.72}}, "charge_e": 0.07, "volume_Å³": 11.5, "moment_μB": 0.0, "atoms_near": "C 1.18 1.00 -1.83; C -2.03 -0.78 -1.21; W 1.67 -1.41 1.24; W 0.92 1.55 1.77; C -0.27 -2.26 1.13; W -0.48 -0.04 -2.55; W -2.03 1.44 -0.80; W -0.34 -2.45 -1.08; C -1.35 2.07 1.20; W -1.94 0.22 1.94; W 2.11 -0.77 -1.66; W 2.66 1.81 -0.62; W -2.38 -2.46 0.69; C 2.25 -0.11 2.73"}, "moving_most_across_the_top": "the guest", "at_the_end": {"neighbours": {"C": {"count": 1, "shortest_Å": 2.19, "mean_Å": 2.19}, "W": {"count": 8, "shortest_Å": 2.49, "mean_Å": 2.76}}, "charge_e": 0.02, "volume_Å³": 12.6, "moment_μB": 0.0}, "jump_Å": 2.45, "neighbours_left_behind": 6, "other_atoms_that_moved_over_1_Å": ["C 2.2", "C 1.2", "C 1.1"], "band": [[0.0, 0.0], [0.2, 0.39], [0.6, 0.69], [1.1, 0.46], [1.3, 0.27], [1.4, 0.5], [1.5, 0.4], [1.5, 0.49], [1.6, 0.23], [1.6, -0.17], [2.5, -0.29]], "other_bands'_tops_eV": ["1.65 (unfinished)", "2.77 (unfinished)", "3.31 (unfinished)"], "moved_with_spin": false, "rise_in_the_cell's_pressure_from_start_to_top_GPa": 0.33}}, {"cell": 3, "solution_energy_eV": {"r²SCAN": 0.15, "PBEsol": 0.09, "RPBE": 0.29}, "barrier_eV": {"r²SCAN": 2.87, "PBEsol": 3.0, "RPBE": 2.84}, "top_over_the_element_eV": {"r²SCAN": 3.02, "PBEsol": 3.09, "RPBE": 3.12}, "end_over_start_eV": {"r²SCAN": 2.7, "PBEsol": 2.73, "RPBE": 2.7}, "log10_of_the_hop's_rate_per_s": {"100 °C": {"r²SCAN": -25.9, "PBEsol": -27.6, "RPBE": -25.4, "spread": 2.2}, "400 °C": {"r²SCAN": -8.4, "PBEsol": -9.3, "RPBE": -8.1, "spread": 1.2}}, "in_r²SCAN": {"start's_distance_from_the_void_Å": 0.2, "at_the_start": {"neighbours": {"C": {"count": 2, "shortest_Å": 2.07, "mean_Å": 2.07}, "W": {"count": 7, "shortest_Å": 2.58, "mean_Å": 2.68}}, "charge_e": 0.22, "volume_Å³": 11.0, "moment_μB": 0.0, "atoms_near": "C 1.15 0.90 1.46; C 0.77 0.55 -1.84; W -2.11 0.57 1.36; W 0.37 -1.59 -2.00; W 0.10 -1.00 2.38; W -1.34 1.00 -2.05; W 2.41 -0.72 0.83; W -1.54 -2.23 0.42; C -1.76 2.30 0.27; W -0.01 2.64 1.33; C -1.66 -2.10 -1.56; W 1.04 2.63 -1.72; W 2.83 0.16 -1.72; W 2.74 2.15 0.74; C -1.49 0.16 3.27"}, "host_atoms_displaced_over_1_Å_at_the_start": {"C": 1}, "rise_in_the_cell's_pressure_on_insertion_GPa": 2.73, "estimated_change_at_a_relaxed_volume_eV": {"solution_energy": -0.1, "barrier": -0.08}, "at_the_top": {"neighbours": {"C": {"count": 2, "shortest_Å": 2.29, "mean_Å": 2.34}, "W": {"count": 8, "shortest_Å": 2.43, "mean_Å": 2.73}}, "charge_e": -0.03, "volume_Å³": 12.0, "moment_μB": 0.0}, "moving_most_across_the_top": "C, 4.0 Å from the guest", "at_the_end": {"neighbours": {"C": {"count": 2, "shortest_Å": 2.09, "mean_Å": 2.1}, "W": {"count": 7, "shortest_Å": 2.49, "mean_Å": 2.61}}, "charge_e": 0.03, "volume_Å³": 11.4, "moment_μB": 0.0}, "jump_Å": 3.04, "neighbours_left_behind": 7, "other_atoms_that_moved_over_1_Å": ["W 1.1"], "band": [[0.0, 0.0], [0.0, 0.34], [0.1, 0.83], [0.1, 0.36], [0.1, 0.74], [0.8, 1.64], [1.6, 2.35], [2.3, 2.72], [2.6, 2.88], [2.8, 2.69], [3.0, 2.66]], "other_bands'_tops_eV": ["3.27", "3.37", "3.43 (unfinished)", "3.44 (unfinished)", "3.66 (unfinished)", "4.22 (unfinished)"], "moved_with_spin": false, "rise_in_the_cell's_pressure_from_start_to_top_GPa": 0.93}}, {"cell": 3, "solution_energy_eV": {"r²SCAN": 1.52, "PBEsol": 1.38, "RPBE": 1.64}, "barrier_eV": {"r²SCAN": 1.72, "PBEsol": 1.61, "RPBE": 1.51}, "top_over_the_element_eV": {"r²SCAN": 3.24, "PBEsol": 2.99, "RPBE": 3.15}, "end_over_start_eV": {"r²SCAN": -0.42, "PBEsol": -0.29, "RPBE": -0.58}, "log10_of_the_hop's_rate_per_s": {"100 °C": {"r²SCAN": -10.4, "PBEsol": -8.9, "RPBE": -7.5, "spread": 2.9}, "400 °C": {"r²SCAN": 0.2, "PBEsol": 1.1, "RPBE": 1.9, "spread": 1.7}}, "in_r²SCAN": {"start's_distance_from_the_void_Å": 0.1, "at_the_start": {"neighbours": {"W": {"count": 8, "shortest_Å": 2.4, "mean_Å": 2.54}}, "charge_e": -0.27, "volume_Å³": 11.0, "moment_μB": 0.0}, "host_atoms_displaced_over_1_Å_at_the_start": {}, "rise_in_the_cell's_pressure_on_insertion_GPa": 2.44, "estimated_change_at_a_relaxed_volume_eV": {"solution_energy": -0.08, "barrier": -0.03}, "at_the_top": {"neighbours": {"C": {"count": 2, "shortest_Å": 2.06, "mean_Å": 2.2}, "W": {"count": 8, "shortest_Å": 2.46, "mean_Å": 2.72}}, "charge_e": 0.22, "volume_Å³": 11.1, "moment_μB": 0.0}, "moving_most_across_the_top": "W, 2.7 Å from the guest", "at_the_end": {"neighbours": {"C": {"count": 2, "shortest_Å": 2.22, "mean_Å": 2.31}, "W": {"count": 10, "shortest_Å": 2.73, "mean_Å": 2.93}}, "charge_e": 0.46, "volume_Å³": 11.4, "moment_μB": 0.0}, "jump_Å": 2.42, "neighbours_left_behind": 5, "other_atoms_that_moved_over_1_Å": ["W 2.8"], "band": [[0.0, 0.0], [0.3, 0.34], [0.6, 1.0], [0.7, 1.45], [1.1, 1.58], [1.4, 1.15], [1.5, 0.31], [1.8, -0.2], [2.4, -0.61], [2.4, -0.39], [2.4, -0.53]], "band's_warnings": ["neb_end_point"], "other_bands'_tops_eV": ["2.26", "2.26", "2.26", "2.27"], "proposed_paths_that_gave_no_band": 1, "moved_with_spin": false, "rise_in_the_cell's_pressure_from_start_to_top_GPa": 0.47}}], "run_times": ["a search for paths on the learned potential PET-MAD-S 1.6 (109 atoms): 6,449 s on 16 vCPUs (AMD EPYC).", "r²SCAN relaxations and elastic bands in our DFT code, for a guest in a void, 22 runs (109 atoms): 28 to 105 s each on one H100.", "searches for saddles and their ends with a learned potential, and not DFT, 8 runs (109 atoms): 78 to 216 s each on one shared H100.", "a search for paths on the learned potential PET-MAD-S 1.6, 3 runs (109 atoms): 2,188 to 2,395 s each on 4 vCPUs (AMD EPYC).", "searches for lower electronic states, and single points in r²SCAN, PBEsol and RPBE, in our DFT code, 8 runs (108 to 109 atoms): 30 to 109 s each on one H100.", "r²SCAN relaxation of an element's crystal in our DFT code (2 atoms): 9 s on 8 vCPUs (AMD EPYC).", "PBEsol relaxation of an element's crystal in our DFT code (2 atoms): 6 s on 8 vCPUs (AMD EPYC).", "RPBE relaxation of an element's crystal in our DFT code (2 atoms): 7 s on 8 vCPUs (AMD EPYC).", "searches for lower electronic states, and single points in r²SCAN, PBEsol and RPBE, in our DFT code, 3 runs (108 atoms): 27 to 38 s each on one H200."]}